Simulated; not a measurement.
{"material": "amorphous Ga₁₆Se₅₂Te₃₂", "family": "selector and phase-change alloys", "design": {"base": "Se", "second": "Te", "second_percent": 32, "third": "Ga", "third_percent": 16, "fourth": null, "fourth_percent": 0}, "nominal_atomic_percent": {"Ga": 16.0, "Se": 52.0, "Te": 32.0}, "method": "One cell of this glass, which learned potentials quenched from the melt and DFT then relaxed. One cell's values scatter about the glass's. The melts were cooled under a load, which was chosen to bring six trial glasses near their measured densities. So fast a quench leaves more disorder than a real glass has, and the composition may really crystallise or unmix. VASP then calculated the cells in r²SCAN+rVV10 at one k-point, without spin. A cell counts as relaxed if no force is over 0.15 eV/Å. A learned potential proposes how the ions follow a strain or a field, and directions in which it slides are pinned. That can leave one cell's modulus a fifth too high. The moduli are Voigt's averages, an upper bound. Neighbours are counted within 0.4 Å of the sum of their covalent radii but not across four-membered rings, and their means are over the atoms. The mean bond length averages each kind of bond's median. The formation energy is from the elements' crystals and molecules, whose runs had their own cutoff and k-meshes, with no correction. The electrons' responses are plain r²SCAN's. The spectrum is of independent electrons on a finer mesh, with the empty bands raised by HSE06's shift. Tauc's line is fitted where α is 100,000 to 400,000 per cm. The index is at 1550 nm, from that spectrum alone. The index leaves out the defects' absorption, below the Tauc gap or under 0.25 eV in r²SCAN. A nearly gapless cell's index can be a fifth from the others'.", "check_against_measurements": {"summary": "Against measurements on chalcogenide films and glasses, this method's mean error, and its root-mean-square error in a change, were: density 3% low and 4% (32 cases, and 1 with no value); Young's modulus 14% low and 20% (32 cases); index 7% high and 11% (18 cases); dielectric constant κ 4% high and 24% (8 cases, and 2 with no value); Tauc gap 22% low and 29% (27 cases). Over amorphous materials of all sorts, they were 1% high and 2% for 50 bond lengths, and 1% high and 13% for 53 coordination numbers. Between like materials the Tauc gap did no better than predicting no change. There were too few cases to judge dielectric constant κ. No formation energy or thermal conductivity was compared.", "properties": {"density": {"bar": "met", "least_change_taken_as_resolved": "10%"}, "Young's modulus": {"bar": "missed, with an error in a change of 20%, against a bar of 13% and 44% for predicting no change", "least_change_taken_as_resolved": "22%"}, "refractive index": {"bar": "missed, with an error in a change of 11%, against a bar of 3.5% and 22% for predicting no change", "least_change_taken_as_resolved": "13%"}, "mean bond length": {"bar": "missed, with an error in a change of 2.7% among films, against a bar of 2% and 22% for predicting no change", "least_change_taken_as_resolved": "4%"}, "mean coordination number": {"bar": "missed, with an error in a change of 13% (15% among films), against a bar of 10% and 69% for predicting no change", "least_change_taken_as_resolved": "17%"}}, "failed": {"Tauc gap, between like materials": "an error in a change of 29%, against a bar of 9% and 24% for predicting no change"}}, "atoms_in_the_cell": {"Ga": 16, "Se": 52, "Te": 32}, "density_g_per_cm3": 4.99, "youngs_modulus_gpa": 21.902, "mean_coordination": 2.56, "mean_bond_length_angstrom": 2.528, "formation_energy_ev_per_atom": -0.182, "bulk_modulus_gpa": 16.672, "shear_modulus_gpa": 8.549, "failures": [], "structure_from_the_learned_potential": {"cubic_cell_side_angstrom": 14.544, "positions_angstrom": {"Ga": [[0.379, 14.348, 9.495], [6.165, 11.13, 1.941], [2.373, 12.417, 2.213], [3.597, 5.252, 3.825], [3.714, 9.122, 3.91], [5.657, 3.003, 1.851], [4.645, 12.491, 5.212], [1.158, 10.735, 4.588], [1.375, 13.944, 6.118], [5.531, 7.359, 1.333], [6.932, 12.378, 8.052], [7.72, 9.474, 13.951], [3.098, 2.355, 13.739], [5.989, 3.272, 5.964], [2.525, 5.781, 14.52], [3.358, 13.857, 8.513]], "Se": [[0.438, 1.557, 6.512], [3.709, 4.518, 12.933], [1.221, 12.517, 8.089], [10.627, 12.353, 5.676], [0.627, 13.014, 4.017], [13.033, 8.874, 1.614], [5.744, 5.291, 2.72], [1.448, 13.239, 0.184], [8.766, 12.392, 12.313], [3.517, 7.91, 0.289], [9.853, 0.839, 1.441], [11.969, 11.825, 7.489], [0.168, 6.442, 14.269], [5.982, 9.008, 3.192], [3.268, 10.577, 5.876], [3.814, 9.945, 9.968], [7.561, 10.153, 8.897], [5.161, 12.823, 9.607], [6.885, 5.444, 6.356], [10.676, 7.846, 4.436], [13.846, 13.536, 11.517], [13.952, 9.36, 5.45], [6.136, 1.808, 3.981], [7.346, 5.22, 11.859], [4.276, 0.677, 12.407], [6.54, 1.574, 7.582], [12.966, 0.839, 8.418], [7.82, 14.512, 12.107], [7.244, 2.548, 0.105], [8.855, 9.219, 7.145], [5.603, 2.688, 9.416], [1.989, 9.991, 2.41], [3.168, 7.166, 5.129], [3.637, 1.817, 1.476], [5.844, 10.901, 14.16], [2.367, 1.064, 9.819], [6.924, 12.316, 5.689], [1.949, 4.63, 2.134], [12.207, 4.641, 13.044], [9.344, 7.503, 2.488], [4.66, 12.939, 2.785], [7.482, 7.186, 0.049], [12.823, 3.392, 1.351], [10.408, 3.177, 12.642], [11.594, 14.018, 2.4], [3.568, 3.506, 5.576], [8.818, 13.91, 8.614], [8.316, 12.011, 2.566], [3.724, 14.502, 6.156], [4.901, 6.619, 9.097], [12.844, 4.536, 6.823], [0.725, 2.273, 13.295]], "Te": [[10.829, 6.03, 0.425], [12.473, 4.637, 9.361], [10.272, 6.274, 9.449], [7.002, 7.357, 10.427], [2.329, 4.674, 7.735], [11.06, 0.907, 13.652], [14.314, 1.247, 0.824], [0.043, 8.209, 8.677], [9.399, 4.983, 6.223], [12.117, 9.963, 3.69], [12.68, 3.073, 3.888], [8.712, 1.176, 4.495], [13.932, 11.483, 0.754], [13.58, 9.691, 10.82], [9.72, 10.394, 1.16], [2.789, 11.468, 11.841], [7.939, 3.476, 10.155], [10.322, 12.131, 9.576], [11.128, 8.67, 8.167], [11.687, 0.193, 4.879], [0.446, 5.92, 6.164], [0.82, 2.23, 4.06], [11.206, 12.162, 13.809], [11.754, 0.024, 10.564], [6.141, 0.264, 14.103], [9.29, 9.144, 11.867], [9.478, 3.733, 3.704], [11.305, 8.385, 13.633], [0.188, 6.682, 2.285], [0.981, 6.156, 10.249], [1.115, 9.432, 12.649], [3.453, 7.595, 11.0]]}}, "structure_relaxed_by_dft": {"cubic_cell_side_angstrom": 14.576, "positions_angstrom": {"Ga": [[0.569, 14.348, 9.661], [6.261, 11.107, 2.069], [2.631, 12.376, 2.25], [3.461, 5.309, 3.885], [3.736, 9.132, 4.013], [5.639, 3.165, 1.865], [4.729, 12.566, 5.316], [1.235, 10.854, 4.592], [1.423, 14.076, 6.101], [5.475, 7.408, 1.411], [7.055, 12.597, 8.143], [7.689, 9.442, 14.044], [3.108, 2.35, 13.64], [5.862, 3.446, 6.038], [2.468, 5.833, 14.528], [3.473, 13.918, 8.526]], "Se": [[0.13, 1.44, 6.446], [3.488, 4.559, 12.824], [1.317, 12.612, 8.066], [10.623, 12.303, 5.842], [0.834, 13.129, 3.905], [13.214, 9.153, 1.485], [5.64, 5.394, 2.83], [2.427, 13.212, 0.026], [8.665, 12.556, 12.329], [3.552, 7.938, 0.203], [9.78, 0.87, 1.627], [12.015, 11.967, 7.662], [0.104, 6.397, 14.277], [5.994, 8.98, 3.297], [3.324, 10.645, 5.931], [3.518, 9.764, 9.823], [7.694, 10.347, 8.914], [5.209, 12.802, 9.649], [6.722, 5.643, 6.331], [10.748, 8.024, 4.436], [14.368, 13.052, 11.577], [14.01, 9.562, 5.488], [6.063, 1.947, 4.03], [7.311, 5.295, 11.932], [4.551, 0.927, 12.277], [6.645, 1.724, 7.519], [13.05, 0.901, 9.156], [8.182, 0.272, 12.321], [7.345, 2.813, 0.227], [8.913, 9.466, 7.082], [5.963, 2.601, 9.56], [2.08, 10.012, 2.444], [2.941, 7.228, 5.143], [3.733, 1.853, 1.356], [5.887, 10.953, 14.318], [2.517, 1.124, 9.811], [7.019, 12.498, 5.781], [1.878, 4.646, 2.122], [11.83, 4.542, 12.642], [9.35, 7.627, 2.452], [4.864, 12.974, 2.907], [7.47, 7.17, 0.183], [13.03, 2.994, 1.001], [10.35, 2.75, 12.605], [11.429, 13.872, 2.483], [3.44, 3.552, 5.614], [8.938, 14.129, 8.692], [8.472, 11.774, 2.726], [3.787, 0.034, 6.185], [4.708, 6.449, 9.166], [12.634, 4.376, 6.621], [0.802, 1.756, 13.216]], "Te": [[10.81, 5.899, 0.135], [12.053, 4.491, 9.105], [9.99, 6.325, 9.062], [6.787, 7.343, 10.504], [2.054, 4.694, 7.811], [11.625, 1.107, 14.334], [0.45, 0.193, 0.597], [14.406, 8.124, 8.699], [9.236, 5.182, 6.047], [12.192, 10.055, 3.679], [12.641, 3.063, 3.509], [8.615, 1.388, 4.405], [13.577, 11.692, 0.767], [13.543, 9.683, 10.866], [9.756, 10.195, 1.196], [2.801, 11.354, 11.79], [8.228, 3.641, 10.251], [10.247, 12.264, 9.738], [11.151, 8.764, 8.122], [11.654, 0.012, 4.922], [0.153, 5.887, 6.222], [0.71, 2.387, 4.156], [11.083, 12.155, 13.8], [12.141, 14.204, 11.178], [6.247, 0.557, 14.131], [9.124, 9.162, 11.858], [9.328, 3.939, 3.522], [11.252, 8.236, 13.413], [0.256, 6.803, 2.235], [0.749, 6.074, 10.271], [1.018, 9.432, 12.707], [3.249, 7.517, 11.008]]}}, "run_times": ["melt and quench on a learned NEP in LAMMPS, and an anneal on PET-MAD-S 1.6, 6 runs (100 atoms): 1,036 to 1,094 s each on 4 vCPUs (AMD EPYC).", "r²SCAN+rVV10 relaxation in VASP, 6 runs (100 atoms): 1,117 to 1,828 s each on 16 vCPUs (AMD EPYC, Intel Xeon).", "r²SCAN response to a field in VASP (100 atoms): 1,930 s on 16 vCPUs (Intel Xeon).", "r²SCAN+rVV10 force constants in VASP (100 atoms): 758 s on 16 vCPUs (AMD EPYC).", "r²SCAN+rVV10 elastic constants in VASP, 6 runs (100 atoms): 1,213 to 2,191 s each on 16 vCPUs (AMD EPYC).", "HSE06 levels in VASP, 4 runs (100 atoms): 200 to 313 s each on 16 vCPUs (AMD EPYC).", "r²SCAN optical spectrum in VASP, 4 runs (100 atoms): 509 to 827 s each on 16 vCPUs (AMD EPYC, Intel Xeon).", "r²SCAN response to a field in VASP, with no result, 3 runs: 105 to 167 s each on 16 vCPUs (AMD EPYC)."]}